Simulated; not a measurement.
{"series": "recombinative desorption, as the site changes (reaction: H* + H* → H₂(g); crystal: Si; face: (001)-2×1; cover of the other sites: H; site's atoms: Si and Sn)", "what_changes": "the site", "about": "These values are gathered from the members' own records, and the series may have further members that aren't given here. A pair of members is compared in the methods that have both. The methods disagree on it if two put it in opposite orders, each by more than any stated margin, and it's otherwise too close to tell if one is within that margin. Signs are counted likewise. A percentage is null where the mean size is within the margin. Agreement between methods doesn't show that they're right.", "quantities": [{"quantity": "the barrier from the lowest earlier minimum on the surface to the saddle, in eV", "methods_and_checks": ["Plane-wave PAW DFT on slabs in the DFT code, with no zero-point terms. A learned potential proposed the structures, r²SCAN+rVV10 converged them, and any other method is a single point on those. This sort of step missed our check against measurements. Against 6 measured barriers to the desorption of H₂ from Si, Ge and diamond, and of HCl and HBr from Ge, with zero-point terms added and the lowest of our mechanisms for each, r²SCAN+rVV10 was off by 0.33 eV on average (15% of their mean size), and too high in 4. On the same structures the error was 0.34 eV (15%) in HSE06-D3(BJ), 0.43 eV (19%) in rev-vdW-DF2, 0.49 eV (21%) in RPBE. Of 8 differences over 0.3 eV between those cases, r²SCAN+rVV10 had the right sign in 8, and was off by 0.63 eV (39%) on average. Most of the references rest on desorption peaks with an assumed prefactor, and are uncertain by about 15%. The largest misses, on diamond, are each for one mechanism. RPBE has no dispersion term, so can put a state that dispersion binds, as it does a large adsorbed molecule, far too high. The methods' agreement is therefore also counted without it. A value “on a cluster” is a hybrid's on the slab, corrected to the named method on a cluster that is cut from it, and so isn't independent of that hybrid's."], "members": [{"member": "at neighbouring atoms of two dimers in one row (Si–H and Sn–H)", "r²SCAN+rVV10": 1.64, "HSE06-D3(BJ)": 1.65, "rev-vdW-DF2": 1.34, "RPBE": 1.38, "ωB97M-V on a cluster": 2.08}, {"member": "at the two atoms of one dimer (Si–H and Sn–H)", "note": "Its own record lists a doubt.", "r²SCAN+rVV10": 1.86, "CCSD(T) on a cluster": 2.05, "HSE06-D3(BJ)": 1.88, "rev-vdW-DF2": 1.65, "RPBE": 1.67, "ωB97M-V on a cluster": 2.08}], "agreement": {"margin": 0.03, "all methods but RPBE and ωB97M-V on a cluster and CCSD(T) on a cluster": {"on_each_member's_sign": {"agree": 2, "disagree": 0}, "on_each_pair's_order": {"agree": 1, "disagree": 0}}, "all methods": {"on_each_member's_sign": {"agree": 2, "disagree": 0}, "on_each_pair's_order": {"agree": 0, "disagree": 0, "too_close_to_tell": 1}}, "HSE06-D3(BJ) against r²SCAN+rVV10": {"on_each_member's_sign": {"agree": 2, "disagree": 0}, "on_each_pair's_order": {"agree": 1, "disagree": 0}, "mean_difference": 0.015, "mean_absolute_difference_as_percent_of_the_mean_size": 0.9, "mean_absolute_difference_in_changes_between_members_as_percent_of_their_mean_size": 4.5}, "rev-vdW-DF2 against r²SCAN+rVV10": {"on_each_member's_sign": {"agree": 2, "disagree": 0}, "on_each_pair's_order": {"agree": 1, "disagree": 0}, "mean_difference": -0.255, "mean_absolute_difference_as_percent_of_the_mean_size": 14.6, "mean_absolute_difference_in_changes_between_members_as_percent_of_their_mean_size": 40.9}, "RPBE against r²SCAN+rVV10": {"on_each_member's_sign": {"agree": 2, "disagree": 0}, "on_each_pair's_order": {"agree": 1, "disagree": 0}, "mean_difference": -0.225, "mean_absolute_difference_as_percent_of_the_mean_size": 12.9, "mean_absolute_difference_in_changes_between_members_as_percent_of_their_mean_size": 31.8}, "ωB97M-V on a cluster against r²SCAN+rVV10": {"on_each_member's_sign": {"agree": 2, "disagree": 0}, "on_each_pair's_order": {"agree": 0, "disagree": 0, "too_close_to_tell": 1}, "mean_difference": 0.33, "mean_absolute_difference_as_percent_of_the_mean_size": 18.9, "mean_absolute_difference_in_changes_between_members_as_percent_of_their_mean_size": 100.0}}}, {"quantity": "the largest rise on the whole way from the reactants to the products, any desorption included, in eV", "methods_and_checks": ["Plane-wave PAW DFT on slabs in the DFT code, with no zero-point terms. A learned potential proposed the structures, r²SCAN+rVV10 converged them, and any other method is a single point on those. This sort of step missed our check against measurements. Against 6 measured barriers to the desorption of H₂ from Si, Ge and diamond, and of HCl and HBr from Ge, with zero-point terms added and the lowest of our mechanisms for each, r²SCAN+rVV10 was off by 0.33 eV on average (15% of their mean size), and too high in 4. On the same structures the error was 0.34 eV (15%) in HSE06-D3(BJ), 0.43 eV (19%) in rev-vdW-DF2, 0.49 eV (21%) in RPBE. Of 8 differences over 0.3 eV between those cases, r²SCAN+rVV10 had the right sign in 8, and was off by 0.63 eV (39%) on average. Most of the references rest on desorption peaks with an assumed prefactor, and are uncertain by about 15%. The largest misses, on diamond, are each for one mechanism. RPBE has no dispersion term, so can put a state that dispersion binds, as it does a large adsorbed molecule, far too high. The methods' agreement is therefore also counted without it. A value “on a cluster” is a hybrid's on the slab, corrected to the named method on a cluster that is cut from it, and so isn't independent of that hybrid's."], "members": [{"member": "at neighbouring atoms of two dimers in one row (Si–H and Sn–H)", "r²SCAN+rVV10": 1.69, "HSE06-D3(BJ)": 1.72, "rev-vdW-DF2": 1.35, "RPBE": 1.38, "ωB97M-V on a cluster": 2.08}, {"member": "at the two atoms of one dimer (Si–H and Sn–H)", "note": "Its own record lists a doubt.", "r²SCAN+rVV10": 1.86, "CCSD(T) on a cluster": 2.05, "HSE06-D3(BJ)": 1.88, "rev-vdW-DF2": 1.65, "RPBE": 1.67, "ωB97M-V on a cluster": 2.08}], "agreement": {"margin": 0.03, "all methods but RPBE and ωB97M-V on a cluster and CCSD(T) on a cluster": {"on_each_member's_sign": {"agree": 2, "disagree": 0}, "on_each_pair's_order": {"agree": 1, "disagree": 0}}, "all methods": {"on_each_member's_sign": {"agree": 2, "disagree": 0}, "on_each_pair's_order": {"agree": 0, "disagree": 0, "too_close_to_tell": 1}}, "HSE06-D3(BJ) against r²SCAN+rVV10": {"on_each_member's_sign": {"agree": 2, "disagree": 0}, "on_each_pair's_order": {"agree": 1, "disagree": 0}, "mean_difference": 0.025, "mean_absolute_difference_as_percent_of_the_mean_size": 1.4, "mean_absolute_difference_in_changes_between_members_as_percent_of_their_mean_size": 5.9}, "rev-vdW-DF2 against r²SCAN+rVV10": {"on_each_member's_sign": {"agree": 2, "disagree": 0}, "on_each_pair's_order": {"agree": 1, "disagree": 0}, "mean_difference": -0.275, "mean_absolute_difference_as_percent_of_the_mean_size": 15.5, "mean_absolute_difference_in_changes_between_members_as_percent_of_their_mean_size": 76.5}, "RPBE against r²SCAN+rVV10": {"on_each_member's_sign": {"agree": 2, "disagree": 0}, "on_each_pair's_order": {"agree": 1, "disagree": 0}, "mean_difference": -0.25, "mean_absolute_difference_as_percent_of_the_mean_size": 14.1, "mean_absolute_difference_in_changes_between_members_as_percent_of_their_mean_size": 70.6}, "ωB97M-V on a cluster against r²SCAN+rVV10": {"on_each_member's_sign": {"agree": 2, "disagree": 0}, "on_each_pair's_order": {"agree": 0, "disagree": 0, "too_close_to_tell": 1}, "mean_difference": 0.305, "mean_absolute_difference_as_percent_of_the_mean_size": 17.2, "mean_absolute_difference_in_changes_between_members_as_percent_of_their_mean_size": 100.0}}}, {"quantity": "the reaction energy, in eV", "methods_and_checks": ["Plane-wave PAW DFT on slabs in the DFT code, with no zero-point terms. A learned potential proposed the structures, r²SCAN+rVV10 converged them, and any other method is a single point on those. This sort of step missed our check against measurements. Against 6 measured barriers to the desorption of H₂ from Si, Ge and diamond, and of HCl and HBr from Ge, with zero-point terms added and the lowest of our mechanisms for each, r²SCAN+rVV10 was off by 0.33 eV on average (15% of their mean size), and too high in 4. On the same structures the error was 0.34 eV (15%) in HSE06-D3(BJ), 0.43 eV (19%) in rev-vdW-DF2, 0.49 eV (21%) in RPBE. Of 8 differences over 0.3 eV between those cases, r²SCAN+rVV10 had the right sign in 8, and was off by 0.63 eV (39%) on average. Most of the references rest on desorption peaks with an assumed prefactor, and are uncertain by about 15%. The largest misses, on diamond, are each for one mechanism. RPBE has no dispersion term, so can put a state that dispersion binds, as it does a large adsorbed molecule, far too high. The methods' agreement is therefore also counted without it. A value “on a cluster” is a hybrid's on the slab, corrected to the named method on a cluster that is cut from it, and so isn't independent of that hybrid's."], "members": [{"member": "at neighbouring atoms of two dimers in one row (Si–H and Sn–H)", "r²SCAN+rVV10": 1.69, "HSE06-D3(BJ)": 1.72, "rev-vdW-DF2": 1.35, "RPBE": 1.23, "ωB97M-V on a cluster": 1.89}, {"member": "at the two atoms of one dimer (Si–H and Sn–H)", "note": "Its own record lists a doubt.", "r²SCAN+rVV10": 1.5, "CCSD(T) on a cluster": 1.49, "HSE06-D3(BJ)": 1.48, "rev-vdW-DF2": 1.17, "RPBE": 1.04, "ωB97M-V on a cluster": 1.62}], "agreement": {"margin": 0.03, "all methods but RPBE and ωB97M-V on a cluster and CCSD(T) on a cluster": {"on_each_member's_sign": {"agree": 2, "disagree": 0}, "on_each_pair's_order": {"agree": 1, "disagree": 0}}, "all methods": {"on_each_member's_sign": {"agree": 2, "disagree": 0}, "on_each_pair's_order": {"agree": 1, "disagree": 0}}, "HSE06-D3(BJ) against r²SCAN+rVV10": {"on_each_member's_sign": {"agree": 2, "disagree": 0}, "on_each_pair's_order": {"agree": 1, "disagree": 0}, "mean_difference": 0.005, "mean_absolute_difference_as_percent_of_the_mean_size": 1.6, "mean_absolute_difference_in_changes_between_members_as_percent_of_their_mean_size": 26.3}, "rev-vdW-DF2 against r²SCAN+rVV10": {"on_each_member's_sign": {"agree": 2, "disagree": 0}, "on_each_pair's_order": {"agree": 1, "disagree": 0}, "mean_difference": -0.335, "mean_absolute_difference_as_percent_of_the_mean_size": 21.0, "mean_absolute_difference_in_changes_between_members_as_percent_of_their_mean_size": 5.3}, "RPBE against r²SCAN+rVV10": {"on_each_member's_sign": {"agree": 2, "disagree": 0}, "on_each_pair's_order": {"agree": 1, "disagree": 0}, "mean_difference": -0.46, "mean_absolute_difference_as_percent_of_the_mean_size": 28.8, "mean_absolute_difference_in_changes_between_members_as_percent_of_their_mean_size": 0.0}, "ωB97M-V on a cluster against r²SCAN+rVV10": {"on_each_member's_sign": {"agree": 2, "disagree": 0}, "on_each_pair's_order": {"agree": 1, "disagree": 0}, "mean_difference": 0.16, "mean_absolute_difference_as_percent_of_the_mean_size": 10.0, "mean_absolute_difference_in_changes_between_members_as_percent_of_their_mean_size": 42.1}}}]}